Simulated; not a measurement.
{"material": "VSn₂ on 6H-SiC(000-1)", "family": "contacts to silicon carbide", "design": {"semiconductor": "6H-SiC", "face": "(000-1)", "contact": "VSn2"}, "name": "VSn₂ on 6H-SiC(000-1)", "semiconductor": "6H-SiC", "semiconductor_face": "(000-1)", "contact": "VSn2", "contact_structure": "relaxed from COD 1528218", "contact_space_group": "Fddd", "spin": "none, so any magnetic order is left out", "terminating_element": null, "segregated_element": null, "method": "Periodic cells of alternating semiconductor and contact, each with two interfaces and its own orientation of the contact, which takes the strain. The learned potential PET-MAD chose each cell's endings and arrangement. Our DFT code then relaxed all but the semiconductor's middle in r²SCAN (PAW, 480 eV). A barrier joins r²SCAN's Fermi level to the bulk's HSE06 band edges through the electrostatic potential in that middle, with spin–orbit coupling in the valence edge. It is the named face's, and the interface energy is the mean of that face's and the opposite one's. The interface energy is against the bulk semiconductor and the strained contact, whose strain energy is the learned potential's, at the chemical potentials given, which are in the middle of any range that is left free, and against the pure element for any added atoms. That with no reservoir has each cell at the potentials that favour it least, of those that the two crystals allow. A relaxation has settled once its forces are under 0.12 eV/Å and the next step promises under 0.03 eV, or once they are under 0.35 eV/Å and two steps have gained under 0.03 eV.", "check_against_measurements": {"summary": "This method failed its comparison with measurements on such contacts. Against 8 published barriers of cleanly laid or reacted contacts on bare 6H-SiC, it was 0.39 eV off (root mean square), and 0.18 eV too high on average. Seven more, on oxygen-covered 3C-SiC, were 0.71 eV too low. Over all 15, the difference between two contacts was 0.51 eV off, which is worse than the 0.41 eV of predicting none, and had the right sign in only 12 of 23 pairs that differ by 0.2 eV or more. Most compounds, and interface energies, are unchecked. The calculated gaps are 0.11 to 0.14 eV under the measured ones in Hara's thesis (Kyoto University). So these values are this method's, and aren't known to be a real contact's.", "properties": {}}, "notes": ["with one cell, the barrier is that of the arrangement found, and another search could give a different one", "on this polar face the barrier is rough, as the potential's slope in the semiconductor's middle is followed in a straight line to the face", "every interface is clean and at 0 K; the search lets the outer 3 to 4 Å of each crystal mix, which for a reactive metal can take up most or all of the contact, as that may be only 11 Å thick", "the search is short and can miss the lowest arrangement, and the barriers have no image lowering or band bending", "the k-mesh is shifted to leave out the zone's centre, so states at a band's very edge aren't sampled; a negative barrier means that the Fermi level lies in the band, and its size is rough", "VASP supplied the band edges' small steps from the k-mesh to the true extrema, and the spin–orbit shift", "the search could add or remove outer atoms, so the element that meets the contact needn't be the one that usually ends this face"], "electron_barrier_eV": 1.37, "hole_barrier_eV": 1.54, "hse06_band_gap_eV": 2.91, "interface_energy_J_per_m2": 1.45, "interface_energy_with_no_reservoir_J_per_m2": 1.87, "values_are": "means over the cells", "cells_without_a_result": 0, "barrier_standard_error_eV": 0.27, "barrier_standard_error_is": "from the 0.27 eV by which such a contact's cells usually scatter", "chemical_potentials_against_the_elements_eV": {"Si": -0.36, "C": -0.36, "V": -0.15, "Sn": -0.08}, "cells": [{"contact_face": "(001)", "contact_strains_percent": [-2.0, -3.2], "area_angstrom2": 24.6, "formula": "C24Si27Sn15V9", "electron_barrier_eV": 1.37, "hole_barrier_eV": 1.54, "interface_energy_J_per_m2": 1.45, "rough_electron_barrier_at_the_opposite_face_eV": 1.09, "k_mesh": [6, 6, 1], "largest_force_eV_per_angstrom": 0.053, "relaxation_settled": true, "thickest_mixed_layer_angstrom": 0.0, "contact_atoms": 24, "contact_atoms_over_3.6_angstrom_from_the_semiconductors": 18, "structure_from_the_learned_potential": {"lattice_angstrom": [[4.615, 2.664, 0.0], [-4.615, 2.664, 0.0], [-1.556, -0.006, 41.011]], "species": ["Sn", "V", "V", "Sn", "Sn", "Sn", "Si", "Si", "Si", "C", "C", "C", "Si", "Si", "Si", "C", "C", "C", "Si", "Si", "Si", "C", "C", "C", "Si", "Si", "Si", "C", "C", "C", "Si", "Si", "Si", "C", "C", "C", "Si", "Si", "Si", "C", "C", "C", "Si", "Si", "Si", "C", "C", "C", "Si", "Si", "Si", "C", "C", "C", "Si", "Si", "Si", "V", "V", "V", "Sn", "Sn", "Sn", "Sn", "V", "V", "Sn", "Sn", "Sn", "Sn", "V", "V", "Sn", "Sn", "Sn"], "cartesian_positions_angstrom": [[-2.284, 3.103, -16.074], [2.328, 3.105, -15.202], [0.019, 4.439, -15.173], [0.022, 1.774, -14.355], [-1.548, 4.385, -12.927], [-3.024, 1.827, -12.926], [0.003, 1.776, -10.475], [3.081, 1.787, -10.346], [1.534, 4.434, -10.346], [1.531, 0.894, -9.775], [-0.002, 3.542, -9.763], [-1.528, 0.898, -9.762], [1.533, 0.893, -7.873], [-0.001, 3.547, -7.867], [-1.532, 0.895, -7.866], [0.001, 5.328, -7.256], [1.541, 2.667, -7.256], [-1.541, 2.668, -7.253], [-1.539, 2.666, -5.348], [0.001, 0.0, -5.35], [1.54, 2.665, -5.35], [1.538, 0.889, -4.723], [-1.537, 0.889, -4.724], [0.001, 3.553, -4.724], [1.538, 0.888, -2.831], [-1.538, 0.888, -2.831], [0.0, 3.553, -2.831], [0.0, 1.776, -2.204], [1.538, 4.441, -2.204], [-1.538, 4.441, -2.204], [0.0, 1.776, -0.317], [1.538, 4.441, -0.317], [-1.538, 4.441, -0.317], [-1.538, 2.664, 0.307], [0.0, 0.0, 0.307], [1.538, 2.664, 0.307], [-1.538, 2.664, 2.2], [0.0, 0.0, 2.2], [1.538, 2.664, 2.2], [0.0, 1.776, 2.831], [1.538, 4.441, 2.831], [-1.538, 4.441, 2.831], [0.0, 1.774, 4.717], [1.539, 4.439, 4.717], [-1.538, 4.439, 4.723], [1.535, 0.884, 5.35], [-1.538, 0.89, 5.349], [0.004, 3.548, 5.349], [0.006, 3.545, 7.238], [-1.539, 0.892, 7.238], [1.532, 0.881, 7.239], [4.608, 2.656, 7.856], [-1.538, 2.67, 7.857], [1.545, 2.656, 7.86], [4.303, 2.486, 9.721], [-1.536, 3.023, 9.722], [1.854, 2.485, 9.729], [-1.536, 1.602, 11.554], [-3.696, 3.186, 11.555], [0.645, 3.168, 11.598], [-1.53, 4.432, 12.613], [-0.001, 1.768, 13.984], [1.538, 4.437, 13.983], [-1.532, 4.429, 15.566], [-1.534, 1.766, 16.34], [-3.844, 3.102, 16.374], [0.774, 3.1, 17.18], [-0.769, 0.446, 18.72], [-2.298, 3.091, 18.72], [0.772, 3.102, 20.274], [3.079, 1.771, 21.048], [-1.535, 1.766, 21.118], [-3.841, 3.1, 21.89], [2.318, 3.094, 23.449], [-0.773, 3.104, 23.451]]}, "structure_relaxed_in_r2scan": {"lattice_angstrom": [[4.615, 2.664, 0.0], [-4.615, 2.664, 0.0], [-1.554, 0.002, 41.082]], "species": ["Sn", "V", "V", "Sn", "Sn", "Sn", "Si", "Si", "Si", "C", "C", "C", "Si", "Si", "Si", "C", "C", "C", "Si", "Si", "Si", "C", "C", "C", "Si", "Si", "Si", "C", "C", "C", "Si", "Si", "Si", "C", "C", "C", "Si", "Si", "Si", "C", "C", "C", "Si", "Si", "Si", "C", "C", "C", "Si", "Si", "Si", "C", "C", "C", "Si", "Si", "Si", "V", "V", "V", "Sn", "Sn", "Sn", "Sn", "V", "V", "Sn", "Sn", "Sn", "Sn", "V", "V", "Sn", "Sn", "Sn"], "cartesian_positions_angstrom": [[-2.279, 3.093, -16.086], [2.349, 3.096, -15.24], [0.025, 4.421, -15.204], [0.039, 1.76, -14.361], [-1.545, 4.385, -12.939], [-3.025, 1.812, -12.941], [-0.002, 1.779, -10.469], [3.086, 1.787, -10.35], [1.534, 4.431, -10.351], [1.539, 0.89, -9.775], [-0.004, 3.547, -9.753], [-1.535, 0.897, -9.754], [1.533, 0.893, -7.875], [-0.003, 3.548, -7.865], [-1.535, 0.896, -7.866], [-0.0, 5.331, -7.245], [1.538, 2.666, -7.245], [-1.543, 2.668, -7.241], [-1.54, 2.666, -5.35], [0.0, 0.002, -5.351], [1.538, 2.665, -5.351], [1.537, 0.89, -4.718], [-1.539, 0.889, -4.719], [-0.001, 3.554, -4.719], [1.538, 0.888, -2.831], [-1.538, 0.888, -2.831], [0.0, 3.553, -2.831], [0.0, 1.776, -2.204], [1.538, 4.441, -2.204], [-1.538, 4.441, -2.204], [0.0, 1.776, -0.317], [1.538, 4.441, -0.317], [-1.538, 4.441, -0.317], [-1.538, 2.664, 0.307], [0.0, 0.0, 0.307], [1.538, 2.664, 0.307], [-1.538, 2.664, 2.2], [0.0, 0.0, 2.2], [1.538, 2.664, 2.2], [0.0, 1.776, 2.831], [1.538, 4.441, 2.831], [-1.538, 4.441, 2.831], [-0.001, 1.775, 4.718], [1.537, 4.44, 4.718], [-1.539, 4.44, 4.724], [1.533, 0.885, 5.344], [-1.54, 0.892, 5.344], [0.004, 3.549, 5.343], [0.004, 3.548, 7.234], [-1.542, 0.894, 7.235], [1.529, 0.884, 7.235], [4.603, 2.658, 7.847], [-1.54, 2.675, 7.846], [1.544, 2.658, 7.856], [4.304, 2.491, 9.717], [-1.542, 3.012, 9.716], [1.846, 2.484, 9.728], [-1.538, 1.597, 11.537], [-3.688, 3.182, 11.538], [0.647, 3.175, 11.591], [-1.534, 4.428, 12.612], [0.005, 1.762, 13.972], [1.546, 4.436, 13.973], [-1.529, 4.43, 15.539], [-1.534, 1.766, 16.362], [-3.837, 3.096, 16.408], [0.776, 3.096, 17.131], [-0.77, 0.442, 18.734], [-2.292, 3.088, 18.735], [0.779, 3.096, 20.348], [3.085, 1.762, 21.056], [-1.53, 1.768, 21.154], [-3.839, 3.097, 21.945], [2.332, 3.093, 23.492], [-0.772, 3.104, 23.495]]}}], "notes_on_the_results": {"notes": ["the search could add or remove atoms at the chemical potentials given, as if from a reservoir, and the interface energy includes what that gained; had the two crystals been their only source, with pure elements left over, the same cells would give 1.87 J/m², or less if those elements reacted in turn"]}, "run_times": ["structure search with the learned potential PET-MAD (75 atoms): 400 s on 16 vCPUs (AMD EPYC).", "r²SCAN relaxation in our DFT code (75 atoms): 79 s on 16 vCPUs (AMD EPYC).", "r²SCAN single point in our DFT code (75 atoms): 161 s on 16 vCPUs (AMD EPYC)."]}